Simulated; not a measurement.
{"formula": "BaWO4", "space_group": "I4_1/a", "property": "the elastic constants, and the bulk, shear and Young's moduli", "method": {"name": "small strains, starting from the crystal as relaxed in PBE", "program": "our DFT code", "run_in": "PBE", "as_run": ["Our DFT code strained the relaxed crystal, in PBE."], "in_general": "The cell is strained slightly along each independent direction, its atoms are relaxed, and the elastic constants are read from the stresses, in the ground state's own method and magnetic order. The moduli are Hill's means for a dense polycrystal at 0 K. They say how a perfect crystal gives at first, and nothing of when it yields or breaks. Our DFT code, VASP or ABINIT gives the forces and stresses, and our own scripts fit the constants to them. Outside our DFT code they also relax the atoms, and they correct VASP's stress for its cutoff."}, "notes": ["Our DFT code strained the relaxed crystal, in PBE."], "structure": {"origin_choice": 2, "cell": {"a": 5.689, "c": 12.867}, "sites": [["Ba", "4a", 0, 0.25, 0.125], ["W", "4b", 0, 0.25, 0.625], ["O", "16f", 0.1213, 0.0175, 0.7028]], "relaxed_in": "PBE", "starting_structure": "a calculated one from the Materials Project"}, "values": {"bulk_modulus_in_GPa": 55, "shear_modulus_in_GPa": 24, "Young's_modulus_in_GPa": 62}, "notes_on_the_results": {"notes": ["Elastic constants in GPa (atoms relaxed under strains of about 1%, x along a and y in the plane of a and b): C₁₁ = 87.9, C₁₂ = 46.6, C₁₃ = 38.5, C₃₃ = 76.8, C₄₄ = 24.9, C₆₆ = 29.1, C₁₆ = −8.8.", "A polycrystal, by Hill's mean: bulk modulus 55.3 GPa, shear modulus 23.5 GPa, Young's modulus 61.8 GPa, Poisson's ratio 0.31."]}, "run_times": {"this_calculation": ["Our DFT code, PBE relaxation in a fixed cell for the elastic constants, 4 runs (12 atoms, 5×5×5 k-mesh): from 13 s to 22 s (both of those: 6 steps) on 16 vCPUs (AMD EPYC), summing to 64 s.", "Our DFT code, PBE relaxation in a fixed cell for the elastic constants (12 atoms, 5×5×5 k-mesh, 3 steps): 18 s on 4 vCPUs (Intel Xeon).", "Together these used 18 vCPU-minutes."]}}